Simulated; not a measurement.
{"formula": "La2Ag3Ga", "space_group": "Pmm2", "property": "surface energy and work function", "of": {"face": "(0 0 1)", "terminations": ["Ag, with Ag at 1.51 Å and La at 2.84 Å beneath it as cut", "La, with Ag at 1.42 Å beneath it as cut"]}, "method": {"name": "r²SCAN on a slab", "program": "dft", "known_error": "In our r²SCAN tests, work functions were 0.2 eV too low on average and up to 0.7 (37 faces of 16 crystals), and five elements' mean surface energies within 21% of measurement; compounds' are untested."}, "notes": ["The surface stress is rough: in our test on one face of a metal, it went from 0.8 to 1.9 N/m with the mesh and the thickness.", "The cut breaks 34.3 La–Ag (3.30 to 3.44 Å) and 5.7 Ag–Ag (2.80 Å) bonds per nm², for the two new faces together.", "The slab's two sides differ, so its energy and stress are their means, and any pair of numbers is in the order of the terminations.", "The slab is bare and stoichiometric. A learned potential (PET-OMat) chose its cut and starting positions, from which r²SCAN relaxed it, with its middle held. A reconstruction may have been missed, and no other thickness was tried."], "values": {"mean_surface_energy_J_per_m2": 1.08, "work_function_eV": [3.73, 2.6], "mean_tensile_surface_stress_averaged_over_directions_N_per_m": 0.2, "outer_atoms_move_out_from_slab_middle_A": [{"Ag": -0.16}, {"La": -0.3}]}, "structure": {"cell": {"a": 3.733, "b": 4.691, "c": 8.334}, "sites": [["La", "1a", 0, 0, 0], ["La", "1b", 0, 0.5, 0.4938], ["Ag", "1c", 0.5, 0, 0.3229], ["Ag", "1c", 0.5, 0, 0.659], ["Ag", "1d", 0.5, 0.5, 0.8402], ["Ga", "1d", 0.5, 0.5, 0.1669]], "relaxed_in": "r²SCAN", "starting_structure": "a calculated one from the Alexandria database", "slab": {"atoms": 12, "thickness_A": 16.7, "surface_cell": {"a": 3.73, "b": 4.69, "gamma": 90.0}}}, "ground_state": {"method": "r²SCAN", "program": "dft", "energy_above_hull_meV_per_atom": 23, "magnetic_order": "none"}, "notes_on_the_results": {"notes": ["Another cut of this face gives 1.06 J/m², as the mean of its two sides."]}, "run_times": {"this_property": ["The learned potential PET-OMat, first guess at the structure, which DFT may not use (6 atoms): 8 s on 4 vCPUs (Intel Xeon).", "The learned potential PET-OMat, screening and relaxations of candidate slabs, 3 runs (at most 112 atoms): from 40 s (1 face) to 2.7 min (12 faces) on 16 vCPUs, summing to 4.0 min.", "r²SCAN relaxation in a fixed cell, 5 runs (cell with vacuum): from 26 s (18 atoms, 50 k-points, 4 steps) to 2.2 min (30 atoms, 28 k-points, 6 steps) on 16 vCPUs, summing to 6.1 min.", "r²SCAN single point, 9 runs: from 15 s (6 atoms, 1,440 k-points) to 1.9 min (36 atoms, 60 k-points, cell with vacuum) on 16 vCPUs, summing to 6.4 min.", "Together these used 4.4 vCPU-hours.", "These runs were for 5 cuts of its faces together."]}}